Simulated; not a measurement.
{"formula": "NiTe2", "space_group": "P-3m1", "property": "surface energy and work function", "of": {"face": "(0 0 0 1)", "termination": "Te, with Ni at 1.30 Å beneath it as cut"}, "method": {"name": "r²SCAN+rVV10 on a slab", "program": "dft", "known_error": "In our r²SCAN tests, work functions were 0.2 eV too low on average and up to 0.7 (37 faces of 16 crystals), and five elements' mean surface energies within 21% of measurement; compounds' are untested."}, "notes": ["The surface stress is rough: in our test on one face of a metal, it went from 0.8 to 1.9 N/m with the mesh and the thickness.", "Layers, chains or molecules can stay where the learned potential left them, with forces under the limit, so the outer atoms' moves are unsure.", "The cut breaks no bond between nearest neighbours.", "The slab is bare and stoichiometric. A learned potential (PET-OMat) chose its cut and starting positions, from which r²SCAN+rVV10 relaxed it. A reconstruction may have been missed, and no other thickness was tried.", "The values leave out spin–orbit coupling."], "structure": {"cell": {"a": 3.85, "c": 5.288}, "sites": [["Ni", "1a", 0, 0, 0], ["Te", "2d", "1/3", "2/3", 0.2459]], "relaxed_in": "r²SCAN+rVV10", "starting_structure": "a measured one from the Crystallography Open Database", "slab": {"atoms": 9, "thickness_A": 15.9, "surface_cell": {"a": 3.85, "b": 3.85, "gamma": 120.0}}}, "values": {"surface_energy_J_per_m2": 0.32, "cleavage_energy_meV_per_A2": 40.2, "work_function_eV": 4.72, "tensile_surface_stress_averaged_over_directions_N_per_m": 0.9, "outer_atoms_move_out_from_slab_middle_A": {"Te": -0.01}}, "measured": ["The measured work function is 4.5 ± 0.1 eV, on the (0001) face (assessed by Chiang et al., arXiv:2609.28268, 2026).", "A measured value depends on the face, and on how clean and flat the surface was.", "Measured: work function 4.5 eV (single crystal, (0001) face, 300 K, low-energy cutoff in two-photon photoemission)."], "ground_state": {"method": "r²SCAN+rVV10", "program": "dft", "energy_above_hull_meV_per_atom": 0, "magnetic_order": "none"}, "run_times": {"this_property": ["The learned potential PET-OMat, first guess at the structure, which DFT may not use (3 atoms): 9 s on 4 vCPUs (AMD EPYC).", "The learned potential PET-OMat, screening and relaxations of candidate slabs, 3 runs (at most 112 atoms): from 25 s (1 face) to 74 s (12 faces) on 16 vCPUs, summing to 2.1 min.", "r²SCAN+rVV10 relaxation in a fixed cell (9 atoms, 100 k-points, cell with vacuum, 4 steps): 10 s on 4 vCPUs (AMD EPYC 9R45).", "r²SCAN+rVV10 relaxation in a fixed cell, 2 runs (cell with vacuum, 6 steps): 28 s (15 atoms, 70 k-points) and 53 s (18 atoms, 60 k-points) on 16 vCPUs (AMD EPYC).", "r²SCAN+rVV10 single point, 4 runs: from 10 s (3 atoms, 2,925 k-points) to 51 s (3 atoms, 3,300 k-points) on 4 vCPUs, summing to 2.2 min.", "r²SCAN+rVV10 single point, 2 runs (cell with vacuum): 27 s (15 atoms, 165 k-points) and 47 s (18 atoms, 135 k-points) on 16 vCPUs (AMD EPYC).", "Together these used 85 vCPU-minutes.", "These runs were for 3 cuts of its faces together."]}}